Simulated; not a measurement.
{"formula": "Mg3Bi", "space_group": "P6_3/mmc", "property": "relaxed structure and formation energy", "method": {"name": "r²SCAN", "program": "dft", "known_error": "On compounds other than oxides and halides in our tests, it missed measured formation enthalpies by 0.06 eV per atom and volumes by 1.6% on average. Its competing phases and elements may have used any of our builds. Put on one zero, their energies agreed within 0.13 meV per atom in nine of ten, but about one magnetic run in fifty ended in another state."}, "notes": ["A learned potential took the relaxation's first steps, and DFT finished it. No distortion of lower symmetry was looked for, except any that an order of spins or orbitals brings, so the crystal may be unstable against one.", "The hull is built from a list of measured and predicted phases of these elements, in the same method. Most of those were relaxed by a learned potential and then loosely by DFT, which in a few left the potential's cell as it was.", "Without spin–orbit coupling, which lowers free atoms of Tl, Pb, Bi and Po, the cohesive energy is too high.", "The states at the Fermi level are averaged over about 0.1 eV.", "The formation energy is relative to hcp Mg and rhombohedral Bi.", "The relaxed crystal is itself among the listed phases, one from the Materials Project."], "values": {"formation_energy_eV_per_atom": -0.081, "energy_above_hull_meV_per_atom": 122, "cohesive_energy_eV_per_atom": 1.93, "band_gap_eV": 0.0, "states_at_fermi_level_per_eV_per_atom": 0.4, "unenhanced_sommerfeld_coefficient_mJ_per_K2_per_mol_of_atoms": 0.93, "density_g_per_cm3": 4.86, "volume_Å3_per_atom": 24.09, "magnetic_order": "none", "formation_energy_with_spin_orbit_eV_per_atom": -0.056, "band_gap_with_spin_orbit_eV": 0.0, "states_at_fermi_level_with_spin_orbit_per_eV_per_atom": 0.38, "dimensions_of_bonding": 3, "is_polar": false, "nearest_neighbours_Å": {"Mg–Mg": 3.13, "Mg–Bi": 3.19}, "neighbours": {"Mg": "8 Mg (2 at 3.13, 2 at 3.26 and 4 at 3.27 Å) and 4 Bi (2 at 3.19 and 2 at 3.31 Å) [anticuboctahedron]", "Bi": "12 Mg (6 at 3.19 and 6 at 3.31 Å) [anticuboctahedron]"}, "lowest_mixture_of_other_formulas": [{"formula": "Mg3Bi2", "space_group": "Ia-3", "share_of_atoms": 0.625, "formation_energy_eV_per_atom": -0.324, "structure_is_from": "the Materials Project"}, {"formula": "Mg", "share_of_atoms": 0.375}], "energy_above_that_mixture_meV_per_atom": 122}, "structure": {"cell": {"a": 6.387, "c": 5.456}, "sites": [["Mg", "6h", 0.8367, 0.6734, 0.25], ["Bi", "2c", "1/3", "2/3", 0.25]], "relaxed_in": "r²SCAN", "before_relaxation": {"source": "a calculated one from the Alexandria database", "space_group": "P6_3/mmc", "cell": {"a": 6.403, "c": 5.582}, "sites": [["Mg", "6h", 0.8357, 0.6714, 0.25], ["Bi", "2c", "1/3", "2/3", 0.25]]}}, "notes_on_the_results": {"notes": ["The values with spin–orbit coupling rest on a further run, with no atom moved. All the others leave it out. In our tests on four compounds of Pb, formation energies lay 0.12 eV per atom below measured enthalpies on average without the coupling, and 0.03 below with it. The coupling's change in the states at the Fermi level is only rough, above all near a band's edge, since its tetrahedra aren't corrected for the bands' curvature.", "Another structure of this formula, one from the Materials Project in space group Pm-3m, lies 29 meV per atom below the crystal. That structure has a formation energy of −0.110 eV per atom and 24.1 Å³ per atom, and is listed with 4 atoms in its primitive cell. On its own mesh of k-points, that structure's gap is zero in r²SCAN.", "No moments survive from a start with parallel spins."]}, "run_times": {"relaxation_and_ground_state": ["The learned potential PET-MAD, first guess at the structure, which DFT may not use (8 atoms): 15 s on 4 vCPUs (AMD EPYC).", "r²SCAN single point, 4 runs (8 atoms): from 7 s (252 k-points, light settings) to 12 s (252 k-points, spin-polarised, light settings) on 4 vCPUs (Intel Xeon), summing to 42 s.", "r²SCAN relaxation (8 atoms, 252 k-points, 4 steps): 13 s on 4 vCPUs (Intel Xeon).", "r²SCAN relaxation (8 atoms, 576 k-points, 4 steps): 6 s on 16 vCPUs (Intel Xeon).", "r²SCAN single point with band energies (8 atoms, 252 k-points, bands at 132 k-points): 6 s on 16 vCPUs (Intel Xeon).", "r²SCAN single point with density of states (8 atoms, 150 k-points, 1,200-point k-mesh for the density of states): 12 s on 4 vCPUs (Intel Xeon).", "r²SCAN+SOC single point with density of states (8 atoms, 150 k-points, 1,200-point k-mesh for the density of states): 14 s on 16 vCPUs (Intel Xeon).", "Together these used 12 vCPU-minutes."]}}